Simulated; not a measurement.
{"property": "XPS core-level shifts at a defect", "host": "β-Ga₂O₃", "formula": "Ga2O3", "space_group": "C2/m", "defect": "In on a site of Ga next to In on a site of Ga", "symbol": "In_Ga–In_Ga(0)", "charge": 0, "series": ["Core-level shifts of In in β-Ga₂O₃", "Core-level shifts of the host's atoms around a guest on a site of Ga next to In on a site of Ga in β-Ga₂O₃"], "method": "Every value is calculated by DFT, and not measured, in the plane-wave PAW program VASP 6.6.1. The cell has 170 sites, on a lattice from r²SCAN in our DFT code, with one mean-value k-point, a cutoff of 410 eV, a finer grid for the density than usual and the PAW files Ga_d_GW, In_d and O. The start is the lowest state of this charge in an earlier search of many sites, shapes and spins, in r²SCAN and HSE06. Its relaxation is in the meta-GGA r²SCAN, as a closed shell. That state's bonds, charges and core levels are used to choose at most three atoms, within 5.5 Å of the defect. On that structure, r²SCAN, the screened hybrid HSE06 and the GGA PBEsol give each one's binding energy as the difference of two total energies (ΔSCF), without and with a whole core hole. Its electron leaves the cell, the valence electrons relax, and the atoms and the other core electrons are held. The hole has no spin, and there is no spin–orbit coupling. Such an energy holds a constant of the PAW file, so only its shift is given, from a reference in the same supercell. Our own code aligns each cell with the perfect one by its far atoms' core levels, and takes out the potential of a charged defect's images, as Kumagai and Oba's point charges (Phys. Rev. B 89, 195205) in the crystal's calculated static permittivity. Bader charges are from critic2, with the smooth valence density summed in the whole density's basins, so they can differ from all-electron ones. The warm-ups start from neutral atoms' density, which in a charged cell draws a harmless warning from VASP's mixer (BRMIX).", "definitions": "A positive shift is to a higher binding energy. It's that between two peaks of one sample, with one Fermi level, in the limit of few defects. A defect that moves the Fermi level also moves all the peaks together, which isn't counted. A charged defect's own potential is counted, with no screening by free carriers or by a nearby defect of the other sign. The initial-state part is from the Kohn–Sham core level in the ground state, and the screening part is the rest, which is negative where the electrons screen the hole better than at the reference. The final state is the one that an SCF with a closed shell reached, and there are no satellites, widths or intensities. Few atoms lie beside a dilute defect, so a shift doesn't show that its peak could be seen. A small v is a vacancy.", "lab_check": "This method missed its lab check, whose mark was a mean miss of 25%. On 36 shifts of a host's atom with one or two known bonds changed, r²SCAN's mean miss was 0.63 eV, or 56% of the measured shifts' mean size (59% in HSE06 and 52% in PBEsol). Of the 34 that were measured at 0.3 eV or more, it gave 33 the right sign and 1 almost no shift, but it gave the smaller shift of Si–H in silicon the wrong sign. All are lines of O, C, Si, Ge or As, so no metal's line was checked, and none was measured at a lone defect in a bulk crystal. They are of the same bond at a surface, at an interface or in a film, where its strain, screening and charge differ. Our shift was too large in 13 of the 14 where our defect was charged (mostly O–H), and too small in 15 of the 22 where it was neutral. On 6 shifts between two forms of a guest, mostly in heavily doped or implanted samples, r²SCAN's mean miss was 2.55 eV (89%), with every sign right. Most of that miss is from two shifts in SiO₂ between forms of opposite charge, which it made about 2.5 times too large.", "known_error": "In our tests in r²SCAN, a cell about twice as large moved 35 shifts at 16 charged defects by a mean 0.02 eV (1.5% of their mean size) and at most 0.08, and 12 shifts at 6 neutral ones by a mean 0.04 eV (6%) and at most 0.15, at a deep defect in silicon. A cutoff of 600 eV with harder PAW files for the light elements moved 20 shifts by a mean 0.01 eV (0.7%). Like atoms' core levels in the perfect cells differ by up to 0.04 eV, and mostly by under 0.01, so a shift of under 0.1 eV means little. Searching 61 defects again, with three times the random moves, found a lower state at 7 of their 183 stable charges (4%).", "lines": [{"line": "In 3d", "atom": "In1", "which": "the defect's own In", "neighbours_in_r²SCAN": "6 O at 2.07 to 2.21 Å", "Bader_charge_in_r²SCAN_e": 1.97, "against": "the line of In_Ga(0) in the same crystal", "shift_eV": {"r²SCAN": 0.02, "HSE06": 0.02, "PBEsol": 0.02}, "agreement_between_methods": "The three methods agree that it's within 0.1 eV of zero. They span 0.00 eV.", "parts_in_r²SCAN_eV": {"initial_state": 0.02, "screening": 0.0}, "alignment_and_images_included_in_r²SCAN_eV": 0.07, "reference_sites_in_r²SCAN": [{"neighbours": "6 O at 2.07 to 2.20 Å", "Bader_charge_e": 1.97}]}, {"line": "O 1s", "atom": "O9", "which": "the O whose bonds the defect changes most, or one of several such, which is on or near a site of its own, 2.2 Å from the nearest part of the defect", "neighbours_in_r²SCAN": "2 Ga at 1.86 to 2.06 Å and 2 In at 2.16 to 2.20 Å", "Bader_charge_in_r²SCAN_e": -1.31, "against": "the line of O on the same kind of site in the perfect crystal", "shift_eV": {"r²SCAN": -0.1, "HSE06": -0.09, "PBEsol": -0.11}, "shift_from_the_mean_line_of_all_its_sites_eV": {"r²SCAN": 0.01, "HSE06": 0.01, "PBEsol": 0.0}, "agreement_between_methods": "The three methods don't settle the sign, as at least one is within 0.1 eV of zero. They span 0.02 eV.", "parts_in_r²SCAN_eV": {"initial_state": -0.07, "screening": -0.03}, "alignment_and_images_included_in_r²SCAN_eV": 0.15, "reference_sites_in_r²SCAN": [{"is_this_atom's": true, "share": 0.33, "neighbours": "4 Ga at 1.87 to 2.08 Å", "Bader_charge_e": -1.31, "shift_from_the_mean_eV": 0.1}, {"share": 0.33, "neighbours": "3 Ga at 1.84 to 1.94 Å", "Bader_charge_e": -1.3, "shift_from_the_mean_eV": 0.12}, {"share": 0.33, "neighbours": "3 Ga at 1.84 to 1.94 Å", "Bader_charge_e": -1.3, "shift_from_the_mean_eV": -0.22}]}, {"line": "O 1s", "atom": "O17", "which": "of the O at and around the defect, the one with the largest initial-state shift, which is on or near a site of its own, 3.3 Å from the nearest part of the defect", "neighbours_in_r²SCAN": "3 Ga at 1.85 to 1.95 Å", "Bader_charge_in_r²SCAN_e": -1.3, "against": "the line of O on the same kind of site in the perfect crystal", "shift_eV": {"r²SCAN": 0.12, "HSE06": 0.13, "PBEsol": 0.11}, "shift_from_the_mean_line_of_all_its_sites_eV": {"r²SCAN": 0.24, "HSE06": 0.26, "PBEsol": 0.22}, "agreement_between_methods": "The three methods agree on the sign. They span 0.02 eV, or 17% of their mean size.", "parts_in_r²SCAN_eV": {"initial_state": 0.17, "screening": -0.05}, "alignment_and_images_included_in_r²SCAN_eV": 0.15, "reference_sites_in_r²SCAN": [{"share": 0.33, "neighbours": "4 Ga at 1.87 to 2.08 Å", "Bader_charge_e": -1.31, "shift_from_the_mean_eV": 0.1}, {"is_this_atom's": true, "share": 0.33, "neighbours": "3 Ga at 1.84 to 1.94 Å", "Bader_charge_e": -1.3, "shift_from_the_mean_eV": 0.12}, {"share": 0.33, "neighbours": "3 Ga at 1.84 to 1.94 Å", "Bader_charge_e": -1.3, "shift_from_the_mean_eV": -0.22}]}], "structure_in_r²SCAN": {"shape": "One In lies on a 6-fold site of Ga, with 6 O at 2.07 to 2.21 Å. One In lies on a 6-fold site of Ga, with 6 O at 2.07 to 2.21 Å. Those two atoms are 3.23 Å apart. The site of Ga that holds In is of kind 2 of 2, which has 6 O at 1.94 to 2.07 Å in the perfect crystal. The site of Ga that holds In is of kind 2 of 2, which has 6 O at 1.94 to 2.07 Å in the perfect crystal.", "largest_force_eV_per_Å": 0.03, "triplet_above_the_closed_shell_at_this_structure_and_k_point_eV": 3.62, "nearest_and_most_shifted_atoms": {"columns": "atom, x, y and z (Å from the defect's middle), Bader charge (e), and initial-state shift (eV; Ga 2p, In 3d and O 1s) from its own site in the perfect crystal, or for one of the defect's own atoms from its reference", "rows": ["In1 -0.890 -0.773 -1.100 +1.97 +0.02", "In2 0.891 0.773 1.100 +1.97 +0.03", "O3 -2.935 -0.760 -1.431 -1.30 -0.14", "O4 2.935 0.761 1.432 -1.30 -0.15", "O5 -0.463 -2.448 -2.282 -1.29 -0.10", "O6 0.461 2.448 2.283 -1.29 -0.10", "O7 -0.447 0.914 -2.278 -1.29 -0.06", "O8 0.446 -0.914 2.278 -1.29 -0.06", "O9 1.128 -0.869 -0.343 -1.31 -0.07", "O10 -1.128 0.869 0.342 -1.31 -0.07", "O11 -1.020 -2.395 0.395 -1.31 -0.05", "O12 1.019 2.396 -0.396 -1.31 -0.05", "Ga13 -0.869 -3.860 -1.034 +2.00 -0.05", "Ga14 0.869 3.860 1.033 +2.00 -0.04", "Ga15 0.895 -2.351 1.064 +2.00 -0.05", "Ga16 -0.893 2.352 -1.064 +2.00 -0.04", "O17 1.967 0.761 4.217 -1.30 +0.17", "O18 -1.968 -0.760 -4.217 -1.30 +0.17", "O19 3.353 0.775 -1.354 -1.30 +0.09", "O20 -3.354 -0.774 1.355 -1.30 +0.09"]}, "references": {"In_Ga(0)": "One In lies on a 6-fold site of Ga, with 6 O at 2.07 to 2.20 Å. The site of Ga that holds In is of kind 2 of 2, which has 6 O at 1.94 to 2.07 Å in the perfect crystal."}, "primitive_cell_Å": ["0.0000 3.0398 0.0000", "-1.3888 0.0000 5.6410", "6.1283 -1.5199 0.0022"], "supercell_matrix": [[-2, -2, -1], [-4, 1, 0], [1, -1, -2]], "nearest_image_Å": 12.6}, "run_times": ["r²SCAN relaxation in VASP, with core levels and a triplet's single point, 2 runs (170 atoms): 1,558 to 2,653 s each on 16 vCPUs (AMD EPYC, Intel Xeon).", "r²SCAN relaxation of the perfect cell in VASP, with core levels (170 atoms): 1,010 s on 16 vCPUs (AMD EPYC).", "r²SCAN single point in VASP, and its Bader charges in critic2, 3 runs (170 atoms): 614 to 680 s each on 16 vCPUs (AMD EPYC).", "r²SCAN single points without a core hole and with each, in VASP, from a semilocal warm-up, 3 runs (170 atoms): 1,236 to 2,128 s each on 16 vCPUs (AMD EPYC).", "HSE06 single point without a core hole, in VASP, from a semilocal warm-up, 3 runs (170 atoms): 2,377 to 2,979 s each on 16 vCPUs (AMD EPYC).", "HSE06 single point with a core hole, in VASP, from a semilocal warm-up, 7 runs (170 atoms): 1,905 to 2,972 s each on 16 vCPUs (AMD EPYC, Intel Xeon).", "PBEsol single points without a core hole and with each, in VASP, from a semilocal warm-up, 3 runs (170 atoms): 742 to 1,424 s each on 16 vCPUs (AMD EPYC).", "PBEsol single point without a core hole, in VASP, from a semilocal warm-up (170 atoms): 371 s on 16 vCPUs (AMD EPYC)."]}